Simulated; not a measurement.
{"formula": "Lu3BC3", "space_group": "Cmcm", "property": "Bader charges", "method": {"name": "r²SCAN, with Bader's analysis of the density", "program": "our DFT code", "known_error": "In our tests on over 100 crystals, our DFT code's and VASP's mean charges of an element differed by 0.01 e in the median, and by about 0.3 e at most, in perchlorates, where our DFT code's match a calculation with all the electrons."}, "notes": ["Sites are numbered by element in the order of the structure's list, and are given only where an element's atoms differ by 0.05 e or more.", "A Bader charge is not an oxidation state: in a salt it's usually smaller, and in an alloy it also counts how the atoms share the space.", "Our own script averages the atoms' charges, and gives any maximum of the density on a bond between two like atoms of a non-metal or metalloid to those atoms.", "Electrons between the atoms, as in an electride, count as an atom's unless the density has a maximum there."], "values": {"mean_charges_e": {"Lu": 1.81, "B": 1.64, "C": -2.35}, "charges_of_unlike_sites_e": {"C1": -2.13, "C2": -2.46}, "mean_basin_volumes_Å3": {"Lu": 13.3, "B": 4.7, "C": 17.4}}, "structure": {"cell": {"a": 4.957, "b": 4.982, "c": 15.668}, "sites": [["Lu", "4c", 0, 0.0791, 0.25], ["Lu", "8f", 0, 0.4257, 0.6046], ["B", "4a", 0, 0, 0], ["C", "4c", 0, 0.5852, 0.25], ["C", "8f", 0, 0.0838, 0.0888]], "relaxed_in": "r²SCAN", "starting_structure": "a calculated one from the Materials Project"}, "ground_state": {"method": "r²SCAN", "program": "our DFT code", "energy_above_hull_meV_per_atom": 0, "magnetic_order": "none"}, "run_times": {"this_property": ["Our DFT code, r²SCAN single point with Bader charges (14 atoms, 484 k-points): 18 s on 16 vCPUs (AMD EPYC)."]}}